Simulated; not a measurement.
{"formula": "NiPt2Sn4", "space_group": "R-3m", "property": "orbital make-up of the electronic states", "method": {"name": "r²SCAN, with Löwdin's projections of the states", "program": "our DFT code", "known_error": "In our tests on 61 crystals, our DFT code and VASP agreed within 0.05 eV on a centre and 1 point on a share nine times in ten, but another choice of orbitals often changes a share by 10 to 60% of itself, and typically moves a centre by 0.1 eV, or by 0.3 for an early metal's d and 0.7 for a metal's p."}, "notes": ["Our DFT code projects the states on free atoms' orbitals, made orthogonal by Löwdin's method, and our own script averages over energy, so counts and shares are approximate.", "A shell's centre is the mean energy of the middle 80% of its filled states, over all its element's atoms, and its marks are the means around their 10% and 90% points. Its count includes its share of the bonds, so a formally empty shell has one too.", "Energies are from the Fermi level, and states are counted down to −12 eV, or −17 for Sn 5s and Sn 5p. A shell may have gaps between its marks, so its centre is a mean and needn't be a level. Weight in a distant band can pull a mark far out, and the centre too.", "Densities of states are of both spins, and are converged to about 5%, except beside narrow peaks and in dips. Those at the Fermi level are averaged over about 0.1 eV, so beside a steep edge they take in its tail.", "The rest of the states lies in shells that aren't named, such as most elements' outer s, or in no orbital, as between the atoms. Most metals' empty p shells aren't projected on, so their neighbours' counts and shares take in part of that weight.", "These states are calculated without spin–orbit coupling, which would split Pt 5d and Sn 5p."], "values": {"filled_shells": {"Ni 3d": {"electrons_per_atom": 8.9, "centre_eV": -1.79, "lower_mark_eV": -3.4, "upper_mark_eV": -0.9}, "Pt 5d": {"electrons_per_atom": 9.0, "centre_eV": -3.98, "lower_mark_eV": -5.7, "upper_mark_eV": -2.1}, "Sn 5s": {"electrons_per_atom": 1.5, "centre_eV": -7.6, "lower_mark_eV": -10.4, "upper_mark_eV": -2.2}, "Sn 5p": {"electrons_per_atom": 2.5, "centre_eV": -3.81, "lower_mark_eV": -8.0, "upper_mark_eV": -0.9}}, "states_at_the_fermi_level_per_eV_per_atom": 0.32, "mean_states_per_eV_per_atom_in_ranges_from_the_fermi_level": {"−1.5 to 0 eV": 0.65, "−0.3 to 0 eV": 0.35, "0 to 0.3 eV": 0.32, "0 to 1.5 eV": 0.37}, "shares_at_the_fermi_level_percent": {"Sn 5p": 46, "Ni 3d": 20, "Pt 5d": 16, "Sn 5s": 10, "the rest": 7}, "states_at_the_fermi_level_per_eV_per_atom_of_its_element": {"Ni 3d": 0.47, "Pt 5d": 0.18, "Sn 5s": 0.058, "Sn 5p": 0.26}}, "structure": {"cell": {"a": 4.246, "c": 27.338}, "sites": [["Ni", "3a", 0, 0, 0], ["Pt", "6c", 0, 0, 0.0945], ["Sn", "6c", 0, 0, 0.2009], ["Sn", "6c", 0, 0, 0.3755]], "relaxed_in": "r²SCAN", "starting_structure": "a calculated one from the Alexandria database"}, "ground_state": {"method": "r²SCAN", "program": "our DFT code", "energy_above_hull_meV_per_atom": 25, "magnetic_order": "none"}, "notes_on_the_results": {"notes": ["Within 1.5 eV of the Fermi level the density of states, per eV and atom and averaged over about 0.1 eV, is highest (1.42) at −1.30 eV. It stays above half of that from −1.88 to −1.02 eV, which reaches beyond those 1.5 eV. Within 1.5 eV of the Fermi level it is lowest (0.32) at +0.30 eV."]}, "run_times": {"this_property": ["Our DFT code, r²SCAN single point with density of states (7 atoms, 10×10×10 k-mesh, 18×18×18 k-mesh for the density of states): 27 s on 16 vCPUs (AMD EPYC)."]}}